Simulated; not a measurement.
{"formula": "MgFe4(PO4)4", "space_group": "Pm", "property": "magnetic ordering temperature, exchange couplings and magnons", "method": {"name": "r²SCAN+U (U = 2.5 eV on Fe) fit to collinear orders' energies, with a classical Monte Carlo", "program": "The DFT code and UppASD 6.0.2", "known_error": "On oxides and fluorides with a U it was mostly too low, and came within a quarter of the measured ordering temperature for 7 of 9 in our first test but only 1 of 11 in a second, where it gave 0.1 to 2 times the measured one, and it was far too high for a ferromagnetic iodide."}, "notes": ["The couplings are from the energies of collinear orders, with the relaxed crystal held. 22 runs were made, in cells of up to 50 atoms. The k-meshes have 36 to 72 points.", "In a ferrimagnet the Curie–Weiss temperature describes only the susceptibility far above the transition, and says little about the transition itself.", "The Curie–Weiss temperature is much rougher than an ordering temperature, and can have the wrong sign where couplings compete.", "A coupling's neighbours are the number of such pairs that an atom of its first site has, on average.", "With a U the couplings and magnons may still be too strong. Classical spins order too low, which can hide that in the temperature.", "An element's sites are numbered as they come in the structure.", "The remaining notes are on the crystal's structure and ground state.", "In our tests on oxides, the gap in r²SCAN with a U missed measured ones by 0.5 eV on average, and was about as often too wide as too narrow.", "r²SCAN+U can choose the wrong magnetic order, or give one to a crystal that really has none."], "structure": {"cell": {"a": 4.966, "b": 5.84, "c": 9.921, "beta": 91.69}, "sites": [["Mg", "1a", 0, 0, -0.0009], ["Fe", "1a", 0.0001, 0, 0.6492], ["Fe", "1a", 0.5907, 0, 0.1808], ["Fe", "1b", 0.1364, 0.5, 0.2164], ["Fe", "1b", 0.5219, 0.5, 0.6974], ["P", "1a", 0.1622, 0, 0.3467], ["P", "1a", 0.4713, 0, 0.8352], ["P", "1b", 0.6942, 0.5, 0.0231], ["P", "1b", 0.9515, 0.5, 0.5251], ["O", "1a", 0.2471, 0, 0.492], ["O", "1a", 0.3911, 0, 0.9867], ["O", "1a", 0.7796, 0, 0.8332], ["O", "1a", 0.8613, 0, 0.3213], ["O", "1b", 0.2529, 0.5, 0.5552], ["O", "1b", 0.4054, 0.5, 0.0671], ["O", "1b", 0.7275, 0.5, 0.8726], ["O", "1b", 0.9043, 0.5, 0.372], ["O", "2c", 0.295, 0.2049, 0.2675], ["O", "2c", 0.3405, 0.2088, 0.7655], ["O", "2c", 0.8051, 0.2981, 0.5959], ["O", "2c", 0.8554, 0.2909, 0.0879]], "relaxed_in": "r²SCAN+U (U = 2.5 eV on Fe)", "starting_structure": "a calculated one from the Materials Project"}, "values": {"curie_temperature_K": 66, "mean_field_temperature_K": 122, "curie_weiss_temperature_K": -143, "model_keeps_the_order": true, "magnon_bandwidth_meV": 18, "spin_wave_stiffness_meV_Å2": 194, "exchange_stiffness_pJ_per_m": 0.54, "mean_spins_with_what_they_induce_μB": {"Fe1": 4.0, "Fe2": 4.0, "Fe3": 5.0, "Fe4": 5.0}, "chief_couplings": [{"pair": "Fe2–Fe3", "distance_Å": 3.71, "neighbours": 2, "spins": "opposed", "J_meV": -11.6}, {"pair": "Fe2–Fe3", "distance_Å": 3.99, "neighbours": 2, "spins": "opposed", "J_meV": -2.9}, {"pair": "Fe1–Fe4", "distance_Å": 3.8, "neighbours": 2, "spins": "opposed", "J_meV": -12.0}, {"pair": "Fe1–Fe4", "distance_Å": 3.92, "neighbours": 2, "spins": "opposed", "J_meV": -2.7}, {"pair": "Fe1–Fe1", "distance_Å": 4.97, "neighbours": 2, "spins": "parallel", "J_meV": -0.15}, {"pair": "Fe2–Fe2", "distance_Å": 4.97, "neighbours": 2, "spins": "parallel", "J_meV": -0.6}, {"pair": "Fe3–Fe3", "distance_Å": 4.97, "neighbours": 2, "spins": "parallel", "J_meV": -0.1}, {"pair": "Fe4–Fe4", "distance_Å": 4.97, "neighbours": 2, "spins": "parallel", "J_meV": -1.4}, {"pair": "Fe3–Fe4", "distance_Å": 5.09, "neighbours": 1, "spins": "parallel", "J_meV": -1.6}, {"pair": "Fe3–Fe4", "distance_Å": 5.55, "neighbours": 1, "spins": "parallel", "J_meV": -0.26}, {"pair": "Fe3–Fe4", "distance_Å": 5.74, "neighbours": 1, "spins": "parallel", "J_meV": -1.8}, {"pair": "Fe1–Fe3", "distance_Å": 5.25, "neighbours": 2, "spins": "opposed", "J_meV": -3.2}, {"pair": "Fe1–Fe2", "distance_Å": 5.57, "neighbours": 1, "spins": "parallel", "J_meV": -0.13}, {"pair": "Fe2–Fe4", "distance_Å": 5.62, "neighbours": 2, "spins": "opposed", "J_meV": -1.9}]}, "ground_state": {"method": "r²SCAN+U", "program": "dft", "energy_above_hull_meV_per_atom": 59, "magnetic_order": "ferrimagnetic"}, "notes_on_the_results": {"notes": ["They are fitted to E = −Σ J e·e over pairs of unit vectors, so a positive J favours parallel spins. There are 16 couplings, out to 5.7 Å, which take in those of longer bonds. Of the couplings, 2 are too small to tell from none, and taken as none. The fit misses the energies by 0.02 meV per spin, where those energies span 34 meV per spin.", "All of one atom's couplings add up to: Fe1 +35.4, Fe2 +31.5, Fe3 +31.4, Fe4 +27.0 meV. In such a sum each counts as positive where it favours this order. In the model, parallel spins lie 34 meV per spin above this order, with the structure held.", "In the model this order is stable against every small turn, so no spiral, canting or other order lies lower.", "The magnons are from linear spin-wave theory without anisotropy. Their stiffness is the geometric mean of three principal values that run from 65 to 550 meV Å².", "With the same couplings, quantum spins that all had one S would have mean-field and Curie–Weiss temperatures (S + 1)/S times as large as these classical ones. But the model's moments differ in size, and if the real spins do too, no such factor holds."]}, "run_times": {"this_property": ["r²SCAN+U single point, 22 runs (spin-polarised): from 11 s (25 atoms, 72 k-points) to 2.3 min (50 atoms, 36 k-points) on 16 vCPUs, summing to 17 min.", "UppASD, classical Heisenberg Monte Carlo temperature scan with the model's ground state and spin waves (4 spins and 20 couplings per cell, supercells of some thousands of spins): 42 s on 16 vCPUs (AMD EPYC).", "Together these used 4.8 vCPU-hours."]}}